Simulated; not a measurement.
{"fragment": "CF3", "formula": "CF3", "face": "Cu(111)", "about": "Part of a network of reactions for the thermal atomic layer deposition of Cu on itself. The slab was cut from the crystal at rev-vdW-DF2's lattice (a = 3.608 Å), and is 6.2 Å thick, with its lowest 50% of atoms held. In rev-vdW-DF2's tests of this slab with Cl, CO and an adatom, a finer k-mesh than the energies' moved an energy of adsorption by up to 0.02 eV (1.4%), a wider cell (where the site was the same) by 0.03 eV (2.2%), and more held layers by 0.04 eV (3.0%), where the percentages are of those energies' mean size.", "method": "Plane-wave PAW DFT. rev-vdW-DF2 made the structures and vibrations, from starts that learned potentials proposed, and r²SCAN+rVV10, optB88-vdW and RPBE are single points on those structures. optB88-vdW is close kin to rev-vdW-DF2, so their agreement shows little, and RPBE has no dispersion, so it binds large fragments too weakly. A star marks what is adsorbed. Each fragment is alone in its cell on a clean face, where a film that grows is crowded and rough. Energies are electronic, with no zero-point energy unless they say so. The slab is Cu64, with its lowest 32 atoms held, in a cell of 0.90 nm² by 22.5 Å, with a dipole correction. Its k-mesh is 2×2 shifted for structures and 4×4 shifted for energies, which are extrapolated from a Gaussian smearing of 0.2 eV. Each energy had a search for lower electronic states. rev-vdW-DF2's also tested for a magnet, and the other methods have spin only where it found one. Free molecules and solids were relaxed in rev-vdW-DF2 too, in cells and meshes of their own, and each method has one cutoff for them and the slab. Atoms count as bonded within 1.22 times the sum of their covalent radii plus 0.1 Å, and hollows of different stacking aren't told apart. Wavenumbers are with the slab held still, so by the reduced mass the stretch of a bond to one of its atoms is too low, by up to about half where that atom is much the lighter.", "search": "The learned potential PET-MAD relaxed 112 starts, which were made by docking it at random sites. It then tried 64 changes to the lowest. Another learned potential relaxed 144 more starts. DFT relaxed 3 of the proposed structures.", "known_errors": ["Against 9 binding energies of H, O and small molecules on Ru, Rh and Ir, derived from measurements, the mean absolute error was 0.33 eV (29% of the mean size) in rev-vdW-DF2, 0.49 (43%) in r²SCAN+rVV10, 0.33 (29%) in optB88-vdW and 0.29 (25%) in RPBE. In rev-vdW-DF2, all of them were too strong. RPBE's error is mostly that of NH₃ and two alkanes, which it binds too weakly or not at all. In rev-vdW-DF2, 7 differences between them of over 0.2 eV (0.61 on average) were 25% off, and 100% had the right sign. So rev-vdW-DF2 missed our pass mark (0.2 eV and 25%, with differences under 50% off and 85% right in sign). Trends between faces are barely tested. No measured case had a halogen, a precursor or a large ligand, or was on Mo or a compound.", "A random 75 early fragments were searched again, about three times as hard and from another seed. In rev-vdW-DF2 that found a state over 0.1 eV lower (3% of a mean formation energy) in 6 of them, by at most 0.8 eV. The larger ones among them had had about 50 to 65 starts on PET-MAD, where later ones have 112."], "first_starts_that_became_something_else_on_PET-MAD": {"CF2* + F*": 1}, "formation_energy_eV": {"reaction": "3 HF(g) + CH4(g) → CF3* + 3.5 H2(g)", "rev-vdW-DF2": 2.78, "r²SCAN+rVV10": 2.73, "optB88-vdW": 2.64, "RPBE": 3.61, "range": "0.97 eV, 33% of their mean size (0.14 eV without RPBE)", "signs": "agree"}, "in_rev-vdW-DF2": {"bonded": "C to 1 Cu", "bonds_to_the_slab_Å": {"C2–Cu(s)": [1.99]}, "own_bonds_Å": {"F1–C2": 1.38, "C2–F3": 1.38, "C2–F4": 1.38}, "bader_charge_e": -0.47, "bader_charges_e": {"F1": -0.64, "C2": 1.46, "F3": -0.64, "F4": -0.64}, "work_function_eV": {"clean": 5.02, "with_it": 5.62}, "d_band_centre_of_the_bonded_atoms_when_clean_eV": -2.44, "largest_move_of_a_slab_atom_Å": 0.14, "wavenumbers_cm-1": "16 29 30 177 179 191 477 477 664 932 935 980", "structure_Å": "F1 0.00 0.00 2.69; C2 -1.26 -0.04 2.12; F3 -1.92 1.04 2.67; F4 -1.86 -1.15 2.68; Cu(s) -1.24 -0.05 0.14"}, "run_times": ["a search for a fragment's poses with the learned potential PET-MAD (68 atoms): 336 s on 16 vCPUs (AMD EPYC).", "relaxations with a learned potential, and not DFT (68 atoms): 16 s on one shared H100.", "rev-vdW-DF2 relaxation of a slab, 4 runs (64 to 68 atoms): 33 to 129 s each on 16 vCPUs (AMD EPYC, Intel Xeon).", "rev-vdW-DF2 single point on a slab, with a search for lower electronic states, 3 runs (64 to 68 atoms): 61 to 522 s each on 16 vCPUs (AMD EPYC, Intel Xeon).", "r²SCAN+rVV10 single point on a slab, with a search for lower electronic states, 2 runs (64 to 68 atoms): 156 to 314 s each on 16 vCPUs (AMD EPYC, Intel Xeon).", "optB88-vdW single point on a slab, with a search for lower electronic states, 2 runs (64 to 68 atoms): 51 to 156 s each on 16 vCPUs (AMD EPYC, Intel Xeon).", "RPBE single point on a slab, with a search for lower electronic states, 2 runs (64 to 68 atoms): 42 to 131 s each on 16 vCPUs (AMD EPYC, Intel Xeon).", "rev-vdW-DF2 force constants of an adsorbate by finite differences in the DFT code (68 atoms): 344 s on 16 vCPUs (AMD EPYC)."]}